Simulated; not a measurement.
{"formula": "Pr2Bi", "space_group": "I4/mmm", "property": "electric field gradients and quadrupole couplings", "method": {"name": "r²SCAN+rVV10", "program": "our DFT code", "known_error": "In our tests on 74 crystals, none a known magnet or with a U, 83 quadrupole couplings lay typically 10% from the measured ones, but small ones can be far off, and in four salts with nearly degenerate d orbitals Fe's Mössbauer splittings were mostly 1.6 to 3 times too large."}, "notes": ["The gradients are for atoms at rest. Vzz is the tensor's principal value of largest size. A coupling is the size of eQVzz/h, for the isotope's tabulated quadrupole moment Q (Stone, IAEA, INDC(NDS)-0833, 2021, and for Bi arXiv:2503.19488). A site's number counts its element's sites in the structure's order. The gradients are calculated with harder PAW data than usual, which can change the gradients at elements other than Bi by about a tenth.", "Spin–orbit coupling is left out, which can move the gradients at and beside Bi. In our tests it moved some heavy elements' by next to nothing, and Bi's in Bi₂Se₃ by over half.", "The gradients are those of the magnetic state, whose order, uneven filling of the orbitals or slight distortion can give a site a gradient or an asymmetry that the structure's symmetry forbids. Where it makes a site's atoms differ, the largest is given. An NQR line leaves out the hyperfine field of that order, which would split it.", "In our tests on five metals of lanthanides with 4f in the core, each relaxed in both codes, our DFT code's and VASP's gradients at atoms other than the lanthanide and Pt differed by up to a quarter, and small ones and their asymmetries by more.", "Any hyperfine field from the 4f moments of Pr is left out.", "The remaining notes are on the crystal's structure and ground state.", "Pr is calculated as trivalent, with its 4f electrons held in the core, so their moment and levels are left out. Its PAW file is pslibrary's, regenerated with an added f projector that was set by agreement with VASP.", "The ground state's values with spin–orbit coupling are our DFT code's without it, plus the changes that VASP finds in r²SCAN, since our DFT code can't add it with our PAW files that hold 4f electrons in the core."], "caution": "The crystal's structure or ground state is in some doubt; see the notes after the results.", "values": {"sites": {"Pr1": {"Vzz_1e21_V_per_m2": null}, "Pr2": {"Vzz_1e21_V_per_m2": null}, "Bi": {"Vzz_1e21_V_per_m2": 2.04, "asymmetry": 0.0, "Vzz_axis": "along c (towards a neighbouring Pr)", "isotope": "209Bi", "quadrupole_coupling_size_MHz": 20.8, "highest_NQR_line_MHz": 3.46}}}, "structure": {"cell": {"a": 4.632, "c": 18.217}, "sites": [["Pr", "4c", 0, 0.5, 0], ["Pr", "4e", 0, 0, 0.18], ["Bi", "4e", 0, 0, 0.3619]], "relaxed_in": "r²SCAN+rVV10", "starting_structure": "a calculated one from the Materials Project"}, "ground_state": {"method": "r²SCAN+rVV10", "program": "our DFT code", "energy_above_hull_meV_per_atom": 0, "magnetic_order_without_4f_moments": "ferromagnetic", "kind_of_order_is_decided_in_this_method": false}, "notes_on_the_results": {"notes": ["In 10²¹ V/m², Vzz comes out as −15.9 (asymmetry 0.48) at Pr1 and −4.3 (asymmetry 0.00) at Pr2. That isn't given as a value, since the 4f electrons are frozen as a round shell, which leaves out their own gradient.", "By Löwdin's projections, Bi's p orbital along the axis of Vzz holds 1.26 electrons, and the two across it 1.27 each on average. These counts move charge from anions to cations, so they compare only between sites with like neighbours, and to about 0.03 electron. In our tests an imbalance of under 0.2 electron followed the gradient poorly.", "The remaining notes are on the crystal's structure and ground state.", "The magnetic order is undecided, since the lowest states are too close to rank with confidence. DFT often gives a metal weak moments, outside its 4f shells, that the real one lacks, so this one's may not be real."]}, "run_times": {"this_property": ["Our DFT code, r²SCAN+rVV10 single point with electric field gradients, 2 runs (6 atoms, spin-polarised, 800 eV cutoff): 86 s (1,125 k-points) and 3.5 min (1,944 k-points) on 16 vCPUs (AMD EPYC).", "Our DFT code, r²SCAN+rVV10 single point (6 atoms, 512 k-points, spin-polarised): 34 s on 16 vCPUs (AMD EPYC).", "Together these used 88 vCPU-minutes."]}}